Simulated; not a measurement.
{"formula": "C44H22F4N4", "space_group": "P-1", "property": "relaxed structure and formation energy", "method": {"name": "r²SCAN+rVV10", "program": "dft", "known_error": "On molecular and organic crystals with hydrogen in our tests, none with a Hubbard U, it put 14 formation energies 0.1 eV per atom below their measured enthalpies, and made volumes 5% too small, on average. Its competing phases and elements may have used any of our builds. Put on one zero, their energies agreed within 0.13 meV per atom in nine of ten, but about one magnetic run in fifty ended in another state."}, "notes": ["The hull is built from a list of measured and predicted phases of these elements, in the same method. Most of those were relaxed by a learned potential and then loosely by DFT, which in a few left the potential's cell as it was.", "The formation energy leaves out zero-point energy, which matters with so much hydrogen.", "The cohesive energy is relative to free atoms, and not to free molecules.", "An organic compound can lie far above the hull and still keep, since its bonds change only over high barriers.", "The groups are judged by their atoms' distances, and leave out bonds to metals.", "A label such as C1 counts that element's sites, in the structure's order.", "The formation energy is relative to graphite, H₂ molecules, N₂ molecules and F₂ molecules.", "Our list of phases has no other structure of this formula, so none was compared."], "caution": "Some of these results are doubtful; see the notes after them.", "values": {"formation_energy_eV_per_atom": -0.028, "energy_above_hull_meV_per_atom": 310, "cohesive_energy_eV_per_atom": 5.61, "band_gap_eV": 0.53, "gap_is_direct": true, "least_direct_gap_eV": 0.53, "density_g_per_cm3": 1.53, "volume_Å3_per_atom": 10.03, "magnetic_order": "none", "covalent_groups_of_non_metals_per_formula_unit": {"C8H10": 1, "C24H12": 1, "C12F4N4": 1}, "dimensions_of_bonding": 0, "is_polar": false, "nearest_neighbours_Å": {"C–H": 1.08, "C–N": 1.16, "C–F": 1.33, "C–C": 1.36}, "neighbours": {"C1, C2, C7, C9, C11, C13, C14 and C15": "1 H at 1.08 to 1.09 Å and 2 C at 1.37 to 1.42 Å (C–C–C 121 to 122°)", "C3, C4, C5, C6, C8, C10, C12, C20 and C21": "3 C at 1.40 to 1.50 Å", "C16": "3 H at 1.09 Å and 1 C at 1.50 Å", "C17 and C22": "1 N at 1.16 Å and 1 C at 1.42 Å (N–C–C 175 to 176°)", "C18 and C19": "1 F at 1.33 Å and 2 C at 1.36 to 1.43 Å", "H1, H2, H3, H4, H5, H6, H7, H8, H9, H10 and H11": "1 C at 1.08 to 1.09 Å", "N1 and N2": "1 C at 1.16 Å", "F1 and F2": "1 C at 1.33 Å"}, "lowest_mixture_of_other_formulas": [{"formula": "C", "share_of_atoms": 0.574}, {"formula": "NH4F", "space_group": "P-43m", "share_of_atoms": 0.324, "formation_energy_eV_per_atom": -0.962, "structure_is_from": "our own calculations"}, {"formula": "CH4", "space_group": "I-43m", "share_of_atoms": 0.101, "formation_energy_eV_per_atom": -0.258, "structure_is_from": "the Materials Project"}], "energy_above_that_mixture_meV_per_atom": 310}, "structure": {"cell": {"a": 6.861, "b": 9.3, "c": 11.736, "alpha": 84.2, "beta": 84.95, "gamma": 89.68}, "sites": [["C", "2i", 0.0622, 0.1257, 0.0385], ["C", "2i", 0.0264, 0.1852, 0.7219], ["C", "2i", 0.0188, 0.5846, 0.3923], ["C", "2i", 0.0381, 0.6694, 0.2847], ["C", "2i", 0.0631, 0.354, 0.5085], ["C", "2i", 0.0819, 0.4385, 0.4008], ["C", "2i", 0.1071, 0.1262, 0.6259], ["C", "2i", 0.1277, 0.208, 0.5174], ["C", "2i", 0.1226, 0.606, 0.1873], ["C", "2i", 0.1384, 0.903, 0.9536], ["C", "2i", 0.1982, 0.0308, -0.0067], ["C", "2i", 0.166, 0.3778, 0.3016], ["C", "2i", 0.185, 0.465, 0.1955], ["C", "2i", 0.2115, 0.1501, 0.4168], ["C", "2i", 0.2299, 0.2317, 0.3128], ["C", "2i", 0.2831, 0.8004, 0.9027], ["C", "2i", 0.3804, 0.3874, 0.8212], ["C", "2i", 0.4172, 0.5618, 0.5947], ["C", "2i", 0.4362, 0.6414, 0.4906], ["C", "2i", 0.4613, 0.334, 0.7186], ["C", "2i", 0.4798, 0.415, 0.6113], ["C", "2i", 0.4764, 0.8112, 0.2631], ["H", "2i", 0.01, 0.1205, 0.8044], ["H", "2i", 0.1119, 0.2255, 0.0669], ["H", "2i", 0.1565, 0.0148, 0.6327], ["H", "2i", 0.1372, 0.6713, 0.1051], ["H", "2i", 0.2615, 0.039, 0.4232], ["H", "2i", 0.252, 0.421, 0.1194], ["H", "2i", 0.3528, 0.0567, -0.0118], ["H", "2i", 0.2138, 0.6983, 0.891], ["H", "2i", 0.2946, 0.1845, 0.2377], ["H", "2i", 0.403, 0.7763, 0.9572], ["H", "2i", 0.3497, 0.8471, 0.8192], ["N", "2i", 0.3167, 0.4209, 0.9094], ["N", "2i", 0.4272, 0.9292, 0.2408], ["F", "2i", 0.3355, 0.6236, 0.6842], ["F", "2i", 0.3718, 0.7769, 0.4842]], "relaxed_in": "r²SCAN+rVV10", "before_relaxation": {"source": "a measured one from the Crystallography Open Database", "space_group": "P-1", "cell": {"a": 7.133, "b": 9.382, "c": 11.936, "alpha": 87, "beta": 82.14, "gamma": 87.13}, "sites": [["C", "2i", 0.008, 0.1317, 0.0491], ["C", "2i", 0.0208, 0.2043, 0.7221], ["C", "2i", 0.0241, 0.5763, 0.3925], ["C", "2i", 0.048, 0.6518, 0.2849], ["C", "2i", 0.0669, 0.3547, 0.5099], ["C", "2i", 0.0915, 0.4301, 0.4023], ["C", "2i", 0.1073, 0.1373, 0.6274], ["C", "2i", 0.1337, 0.2098, 0.5201], ["C", "2i", 0.14, 0.5792, 0.1902], ["C", "2i", 0.163, 0.9191, 0.9612], ["C", "2i", 0.1704, 0.0518, 0.0112], ["C", "2i", 0.1827, 0.3614, 0.3048], ["C", "2i", 0.2056, 0.4398, 0.1998], ["C", "2i", 0.2236, 0.1434, 0.4208], ["C", "2i", 0.2478, 0.2171, 0.3176], ["C", "2i", 0.3341, 0.8281, 0.9273], ["C", "2i", 0.3574, 0.428, 0.8199], ["C", "2i", 0.4095, 0.5743, 0.5905], ["C", "2i", 0.4351, 0.6397, 0.4872], ["C", "2i", 0.4469, 0.3611, 0.7193], ["C", "2i", 0.4724, 0.4287, 0.6125], ["C", "2i", 0.4901, 0.7836, 0.2574], ["H", "2i", 0.0074, 0.1542, 0.7918], ["H", "2i", 0.016, 0.2191, 0.0811], ["H", "2i", 0.1492, 0.0422, 0.6343], ["H", "2i", 0.1563, 0.6273, 0.1197], ["H", "2i", 0.2667, 0.0483, 0.4259], ["H", "2i", 0.2666, 0.396, 0.1358], ["H", "2i", 0.2878, 0.0863, 0.0188], ["H", "2i", 0.2975, 0.7381, 0.9042], ["H", "2i", 0.3084, 0.1711, 0.2547], ["H", "2i", 0.4045, 0.8122, 0.9902], ["H", "2i", 0.4115, 0.8747, 0.8653], ["N", "2i", 0.289, 0.4706, 0.9042], ["N", "2i", 0.4447, 0.8985, 0.2308], ["F", "2i", 0.321, 0.6478, 0.6773], ["F", "2i", 0.3715, 0.7765, 0.4754]]}}, "measured": ["Measured at an unlisted temperature: a = 7.133 Å, b = 9.382 Å, c = 11.936 Å, α = 87.00°, β = 82.14° and γ = 87.13° (Zhang et al., ACS applied materials & interfaces, 2017; COD 4514002). The relaxed volume is 6.0% smaller. In the measured cell, the relaxed fractional coordinates put the farthest atom 0.81 Å from its measured place."], "notes_on_the_results": {"notes": ["DFT reaches this structure both by itself and after a learned potential has taken the relaxation's first steps. No distortion of lower symmetry was looked for, except any that an order of spins or orbitals brings, so the crystal may be unstable against one.", "With a gap as narrow as this crystal's, r²SCAN+rVV10 can put the wrong valley lowest, as it does in Ge.", "The crystal's relaxation moved far from the starting structure.", "Its volume ends 6% smaller than in the measured structure from which it began. The calculation leaves out thermal and zero-point expansion.", "The strongest bonds, judged by their lengths, form separate C₂₄H₁₂, C₁₂N₄F₄ and C₈H₁₀ groups, and the shortest contact between those is H–H at 2.23 Å. Between atoms other than H it is C–F at 3.18 Å.", "The NH₄F in the mixture lies 11 meV per atom below a measured form, which is in space group P6_3mc (COD 2107259).", "No moments survive from a start with parallel spins.", "The band gap is direct, at the zone-boundary point k = (0, 0.5, 0). Here k is in the reciprocal axes of the conventional cell.", "In our tests on crystals of molecules, so narrow a gap in r²SCAN+rVV10 was typically 25 to 40% narrower than HSE06's, which may itself be too narrow."]}, "run_times": {"relaxation_and_ground_state": ["The learned potential PET-MAD, first guess at the structure, which DFT may not use (74 atoms): 63 s on 4 vCPUs (AMD EPYC).", "r²SCAN+rVV10 single point, 2 runs (74 atoms, 12 k-points, spin-polarised): 31 to 45 s each on 16 vCPUs (Intel Xeon).", "r²SCAN+rVV10 relaxation, 5 runs (74 atoms): from 20 s (12 k-points, 7 steps) to 2.2 min (24 k-points, 15 steps) on 16 vCPUs, summing to 5.7 min.", "r²SCAN+rVV10 single point with band energies, 3 runs (74 atoms, 36 k-points): from 20 s (bands at 15 k-points) to 43 s (bands at 112 k-points) on 16 vCPUs, summing to 99 s.", "Together these used 2.4 vCPU-hours."]}}